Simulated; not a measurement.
{"formula": "Cu3BrCl3", "space_group": "P6_3/m", "property": "band gap", "method": {"name": "HSE06, without phonons or spin–orbit coupling", "program": "dft", "known_error": "In our tests HSE06 and r²SCAN disagreed on which magnets are half-metals, as on Co₂MnSi and Co₂FeSi, and we have no test of one spin's gap against measurement."}, "notes": ["HSE06 exaggerates a metal's splitting of the spins, and can make a half-metal of one that really has no such gap, or no moments.", "The calculation keeps the crystal's symmetry, so it could miss a gap that needs orbitals or charges to order, or atoms to pair.", "The remaining notes are on the crystal's structure and ground state.", "r²SCAN binds monovalent Cu in halides too weakly against divalent Cu and the metal, by 0.3 to 0.5 eV for each Cu atom in our tests against measurement. So it makes the real CuCl, CuBr and CuI unstable, and halides with less Cu too stable.", "Without a U, r²SCAN+rVV10 can turn an insulating oxide or halide with moments into a metal.", "r²SCAN+rVV10 can give a metal moments that are too large, or that the real one lacks, and can choose the wrong order."], "caution": "Some of these results are doubtful; see the notes after them.", "values": {"band_gap_eV": 0.0, "gap_of_one_spin_eV": 3.84, "sizes_of_the_largest_moments_within_atomic_spheres_μB": {"Cu": 0.24}}, "structure": {"cell": {"a": 10.152, "c": 3.793}, "sites": [["Cu", "6h", 0.1621, 0.3965, 0.25], ["Br", "2c", "1/3", "2/3", 0.25], ["Cl", "6h", 0.324, 0.2996, 0.25]], "relaxed_in": "r²SCAN+rVV10", "starting_structure": "a calculated one from the Alexandria database"}, "ground_state": {"method": "r²SCAN+rVV10", "program": "dft", "energy_above_hull_meV_per_atom": 39, "band_gap_eV": 0.0, "magnetic_order": "ferromagnetic", "kind_of_order_is_decided_in_this_method": false}, "notes_on_the_results": {"notes": ["It is a half-metal in HSE06: the majority spin has a gap of 3.84 eV, with the Fermi level about 0.1 eV above the gap's lower edge.", "In r²SCAN+rVV10 it isn't a half-metal.", "HSE06's run for the gap ends with other moments than the ground state's: the net moment per formula unit goes from 0.40 to 1.00 μB.", "The remaining notes are on the crystal's structure and ground state.", "The magnetic order is undecided, since the lowest states are too close to rank with confidence."]}, "run_times": {"this_property": ["HSE06 single point with band energies (14 atoms, 63 k-points, bands at 8 k-points, spin-polarised): 1.9 min on 16 vCPUs (AMD EPYC).", "PBEsol+U single point (14 atoms, 16 k-points, spin-polarised): 10 s on 4 vCPUs (AMD EPYC).", "HSE06 single point (14 atoms, 63 k-points, spin-polarised): 66 s on 16 vCPUs (AMD EPYC).", "Together these used 49 vCPU-minutes."]}}